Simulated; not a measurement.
{"formula": "CaY2Zn2", "space_group": "Cmcm", "property": "orbital make-up of the electronic states", "method": {"name": "r²SCAN, with Löwdin's projections of the states", "program": "our DFT code", "known_error": "In our tests on 61 crystals, our DFT code and VASP agreed within 0.05 eV on a centre and 1 point on a share nine times in ten, but another choice of orbitals often changes a share by 10 to 60% of itself, and typically moves a centre by 0.1 eV, or by 0.3 for an early metal's d and 0.7 for a metal's p."}, "notes": ["Our DFT code projects the states on free atoms' orbitals, made orthogonal by Löwdin's method, and our own script averages over energy, so counts and shares are approximate.", "A shell's centre is the mean energy of the middle 80% of its filled states, over all its element's atoms, and its marks are the means around their 10% and 90% points. Its count includes its share of the bonds, so a formally empty shell has one too.", "In our tests against measurement (in arXiv:1505.05245 and arXiv:2007.11150), r²SCAN put the d states of Zn and Cd 1.6 to 3.2 eV too high.", "Energies are from the Fermi level, and states are counted down to −17 eV. A shell may have gaps between its marks, so its centre is a mean and needn't be a level. Weight in a distant band can pull a mark far out, and the centre too.", "Densities of states are of both spins, and are converged to about 5%, except beside narrow peaks and in dips. Those at the Fermi level are averaged over about 0.1 eV, so beside a steep edge they take in its tail.", "The rest of the states lies in shells that aren't named, such as most elements' outer s, or in no orbital, as between the atoms. Most metals' empty p shells aren't projected on, so their neighbours' counts and shares take in part of that weight.", "The empty d shell of Ca is projected on for the shares, and not for the counts.", "The d shells of Ca and Y are wide enough to take in part of the neighbours' states, so their weight in the filled states and at the Fermi level can be too high."], "structure": {"cell": {"a": 3.627, "b": 26.795, "c": 5.221}, "sites": [["Ca", "4c", 0, 0.1413, 0.25], ["Y", "4c", 0, 0.7711, 0.25], ["Y", "4c", 0, 0.953, 0.25], ["Zn", "4c", 0, 0.3597, 0.25], ["Zn", "4c", 0, 0.5436, 0.25]], "relaxed_in": "r²SCAN", "starting_structure": "a calculated one from the Alexandria database"}, "values": {"filled_shells": {"Y 4d": {"electrons_per_atom": 2.5, "centre_eV": -1.25, "lower_mark_eV": -3.9, "upper_mark_eV": -0.2}, "Zn 3d": {"electrons_per_atom": 10.0, "centre_eV": -7.15, "lower_mark_eV": -7.2, "upper_mark_eV": -7.1}}, "states_at_the_fermi_level_per_eV_per_atom": 0.69, "mean_states_per_eV_per_atom_in_ranges_from_the_fermi_level": {"−1.5 to 0 eV": 0.78, "−0.3 to 0 eV": 0.71, "0 to 0.3 eV": 0.7, "0 to 1.5 eV": 0.67}, "shares_at_the_fermi_level_percent": {"Y 4d": 61, "Ca 3d": 12, "Zn 3d": 1, "the rest": 26}, "states_at_the_fermi_level_per_eV_per_atom_of_its_element": {"Ca 3d": 0.43, "Y 4d": 1.04, "Zn 3d": 0.01}}, "ground_state": {"method": "r²SCAN", "program": "our DFT code", "energy_above_hull_meV_per_atom": 73, "magnetic_order": "none"}, "notes_on_the_results": {"notes": ["Within 1.5 eV of the Fermi level the density of states, per eV and atom and averaged over about 0.1 eV, is highest (1.02) at the upper end of that range. Within 1.5 eV of the Fermi level it is lowest (0.46) at +0.80 eV."]}, "run_times": {"this_property": ["Our DFT code, r²SCAN single point with density of states, 2 runs (10 atoms, 700 k-points, 4,212-point k-mesh for the density of states): 1.9 to 2.5 min each on 16 vCPUs (Intel Xeon).", "Of these, the runs added for the analysis of the shells (methods run: r²SCAN) used 30 vCPU-minutes.", "Of these, the runs added for the analysis of the Fermi level (methods run: r²SCAN) used 40 vCPU-minutes.", "A calculation may also rest on runs that weren't added for it."]}}